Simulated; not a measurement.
{"formula": "TiGeO4", "space_group": "I-4m2", "property": "Seebeck coefficient against doping and temperature", "of": {"carriers": "electrons"}, "method": {"name": "Boltzmann equation at a constant relaxation time, on r²SCAN's bands with spin–orbit coupling", "program": "The DFT code and BoltzTraP2 26.3.1", "known_error": "In our only tests with gaps over 1 eV in r²SCAN, on three oxides and TiCoSb, whose gaps reach 2.2 eV, it fell short of all 14 measured coefficients, typically by a third."}, "notes": ["BoltzTraP2 interpolated the bands from 145 k-points that symmetry leaves distinct, and misses further points near the edges by about 1 meV.", "Each mass is that of one parabolic band with as many electrons and the same conductivity or Seebeck coefficient.", "While one sign of carrier conducts, the coefficient depends on how the relaxation time changes with energy, and not on its length. The second set of values has scattering in proportion to the density of states, which in doped crystals missed measurements by more, nearly always falling short, and sometimes had the wrong sign.", "The highest power factor is sought among the dopings of 10¹⁷ to 10²¹ per cm³ that give the coefficient the carriers' own sign, and leave the Fermi level within 0.5 eV of the gap.", "Doping only moves the Fermi level in the static crystal's bands, which is crude at 10²¹ per cm³. Phonon drag and polarons are left out, and whether the crystal can be so doped or so heated isn't calculated.", "The remaining notes are on the crystal's structure and ground state.", "The gap in r²SCAN is typically 20 to 30% too narrow, by our tests."], "caution": "Some of these results are doubtful; see the notes after them.", "structure": {"cell": {"a": 3.702, "c": 9.611}, "sites": [["Ti", "2a", 0, 0, 0], ["Ge", "2c", 0, 0.5, 0.25], ["O", "4e", 0, 0, 0.2089], ["O", "4f", 0, 0.5, 0.0539]], "relaxed_in": "r²SCAN", "starting_structure": "a calculated one from the Alexandria database"}, "values": {"net_doping_per_cm3": [1e+18, 1e+19, 1e+20, 1e+21], "seebeck_coefficient_microvolt_per_K": {"300 K": [-615, -417, -220, -48], "600 K": [-676, -477, -279, -91], "900 K": [-712, -514, -315, -124]}, "seebeck_coefficient_with_scattering_by_density_of_states_microvolt_per_K": {"300 K": [-606, -408, -212, -42], "600 K": [-666, -468, -270, -80], "900 K": [-699, -500, -302, -106]}, "seebeck_coefficient_by_axis_microvolt_per_K": {"a": {"300 K": [-616, -417, -220, -48], "600 K": [-676, -477, -279, -91], "900 K": [-712, -513, -315, -123]}, "c": {"300 K": [-496, -297, -90, -168], "600 K": [-739, -558, -411, -547], "900 K": [-1141, -944, -750, -523]}}, "conductivity_over_relaxation_time_1e18_per_ohm_m_s": {"300 K": [0.024, 0.24, 2.3, 21], "600 K": [0.022, 0.22, 2.2, 21], "900 K": [0.021, 0.21, 2.1, 20]}, "conductivity_over_relaxation_time_by_axis_1e18_per_ohm_m_s": {"a": {"300 K": [0.035, 0.35, 3.5, 32], "600 K": [0.034, 0.34, 3.3, 31], "900 K": [0.032, 0.32, 3.2, 29]}, "c": {"300 K": [1.5e-05, 0.00014, 0.00095, 0.0017], "600 K": [7e-06, 7e-05, 0.00062, 0.0094], "900 K": [3e-05, 0.0003, 0.0032, 0.067]}}, "fermi_level_above_the_conduction_band_bottom_eV": {"300 K": [-0.13, -0.07, 0.0, 0.14], "600 K": [-0.3, -0.18, -0.06, 0.14], "900 K": [-0.49, -0.31, -0.12, 0.12]}, "conductivity_mass_in_electron_masses": {"300 K": [1.2, 1.2, 1.2, 1.3], "600 K": [1.3, 1.3, 1.3, 1.4], "900 K": [1.3, 1.3, 1.3, 1.4]}, "seebeck_mass_in_electron_masses": {"300 K": [2.6, 2.6, 2.4, 1.6], "600 K": [2.0, 2.0, 2.0, 1.6], "900 K": [1.8, 1.8, 1.8, 1.6]}, "highest_power_factor_over_relaxation_time_1e10_W_per_m_K2_s": {"300 K": 12, "600 K": 23, "900 K": 33}, "doping_at_that_power_factor_per_cm3": {"300 K": 2e+20, "600 K": 4e+20, "900 K": 5e+20}, "seebeck_coefficient_at_that_power_factor_microvolt_per_K": {"300 K": -168, "600 K": -171, "900 K": -172}, "gap_of_these_bands_eV": 2.82}, "ground_state": {"method": "r²SCAN", "program": "dft", "energy_above_hull_meV_per_atom": 57, "magnetic_order": "none"}, "notes_on_the_results": {"notes": ["The bands have a gap of 2.82 eV, against a gap of 2.83 eV without spin–orbit coupling.", "Within 0.3 eV of their bottom, the conduction bands have minima at Γ (one valley).", "The values without an axis are for grains of all orientations side by side. It can conduct under 5% as well along c as it does at best, so the coefficient there is of little use."]}, "run_times": {"this_property": ["r²SCAN+SOC single point with band energies, 2 runs (6 atoms, 147 k-points): 7 s (bands at 7 k-points) and 16 s (bands at 65 k-points) on 4 vCPUs (Intel Xeon).", "r²SCAN+SOC single point with band energies (6 atoms, 147 k-points, bands at 113 k-points): 6 s on 16 vCPUs (Intel Xeon).", "BoltzTraP2, band interpolation and Boltzmann transport (6 atoms, 12 bands, 145 irreducible k-points): 11 s on 4 vCPUs (Intel Xeon).", "BoltzTraP2, band interpolation and search for valleys (6 atoms, 12 bands, 145 irreducible k-points): 4 s on 4 vCPUs (Intel Xeon).", "Together these used 4.1 vCPU-minutes."]}}